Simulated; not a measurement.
{"formula": "YCuO2", "space_group": "P6_3/mmc", "property": "surface energy and band edges", "of": {"face": "(1 0 -1 1)", "termination": "half a plane of Y, with O at 0.76 Å beneath it as cut"}, "method": {"name": "r²SCAN on a slab, with HSE06 for the band edges that are marked so", "program": "dft", "known_error": "In our tests on ten faces, ionisation energies were on average 0.4 eV off in HSE06 and 0.8 in r²SCAN, and up to 1.1 and 1.7 too low (MgO), and seven faces' affinities 0.3 and 0.4 eV off on average, and up to 0.9 and 1.2; the surface energy is untested."}, "notes": ["The band edges are the crystal's own, and leave out the face's states in the gap.", "The cut leaves half of one plane on each side, and a face that ends in a whole plane can have very different values.", "The cut breaks 12.1 Y–O (2.28 Å) bonds per nm², for the two new faces together.", "The slab is bare and stoichiometric. A learned potential (PET-OMat) chose its cut and starting positions, from which r²SCAN relaxed it, with its middle held. A reconstruction may have been missed.", "The remaining notes are on the crystal's structure and ground state.", "r²SCAN binds monovalent Cu in oxides too weakly against divalent Cu and the metal, by about 0.1 eV for each Cu atom in our test against measurement. So it makes Cu₂O unstable against CuO and Cu, though the real one is stable.", "r²SCAN puts Cu's and Ag's filled d levels too high, so such a compound's gap is typically 0.8 to 1.5 eV too narrow, and can close."], "structure": {"cell": {"a": 3.533, "c": 11.329}, "sites": [["Y", "2a", 0, 0, 0], ["Cu", "2c", "1/3", "2/3", 0.25], ["O", "4f", "1/3", "2/3", 0.0904]], "relaxed_in": "r²SCAN", "starting_structure": "a calculated one from the Materials Project", "slab": {"atoms": 96, "thickness_A": 17.7, "surface_cell": {"a": 7.07, "b": 11.87, "gamma": 81.4}}}, "values": {"surface_energy_J_per_m2": 1.17, "ionisation_energy_eV": 3.34, "electron_affinity_eV": 0.38, "ionisation_energy_hse06_eV": 3.88, "electron_affinity_hse06_eV": -0.07, "gap_at_face_eV": 1.85, "empty_surface_states_below_conduction_bottom_eV": 1.11, "tensile_surface_stress_averaged_over_directions_N_per_m": 0.0, "outer_atoms_move_out_from_slab_middle_A": {"Y": -0.28}}, "ground_state": {"method": "r²SCAN", "program": "dft", "energy_above_hull_meV_per_atom": 20, "magnetic_order": "none"}, "run_times": {"this_property": ["The learned potential PET-OMat, screening and relaxations of candidate slabs, 3 runs (at most 128 atoms): from 68 s (1 face) to 13 min (13 faces) on 16 vCPUs, summing to 16 min.", "r²SCAN relaxation in a fixed cell, 6 runs (cell with vacuum): from 56 s (32 atoms, 10 k-points, 5 steps) to 11 min (112 atoms, 4 k-points, 6 steps) on 16 vCPUs, summing to 29 min.", "r²SCAN single point, 5 runs: from 13 s (8 atoms, 96 k-points) to 1.7 min (32 atoms, 12 k-points, cell with vacuum) on 4 vCPUs, summing to 3.7 min.", "r²SCAN single point, 7 runs (cell with vacuum): from 33 s (64 atoms, 4 k-points) to 3.5 min (112 atoms, 6 k-points) on 16 vCPUs, summing to 8.7 min.", "r²SCAN single point with band energies, 3 runs (cell with vacuum): from 69 s (48 atoms, 12 k-points, bands at 23 k-points) to 13 min (96 atoms, 6 k-points, bands at 17 k-points) on 16 vCPUs, summing to 19 min.", "r²SCAN single point with band energies, 2 runs (8 atoms, bands at 1 k-point): 5 s (72 k-points) and 6 s (98 k-points) on 4 vCPUs.", "HSE06 single point with band energies (8 atoms, 98 k-points, bands at 2 k-points): 15 s on 16 vCPUs (AMD EPYC).", "HSE06 single point (32 atoms, 8 k-points, cell with vacuum): 6.9 min on 16 vCPUs (Intel Xeon).", "HSE06 single point, 2 runs (4 k-points, cell with vacuum): 21 min (64 atoms) and 1.9 h (72 atoms) on 32 vCPUs (AMD EPYC).", "Together these used 95 vCPU-hours.", "These runs were for 3 cuts of its faces together."]}}